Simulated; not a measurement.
{"formula": "Be2(BO3)(OH)", "space_group": "Pbca", "property": "the electronic and static permittivities, Born charges and optical vibrations at Γ", "method": {"name": "the dielectric response, starting from the crystal as relaxed in BLYP", "program": "our DFT code", "run_in": "BLYP", "as_run": ["Our DFT code calculated the response to a field and the vibrations at Γ by perturbation theory in BLYP, for the relaxed crystal."], "by_quantity": ["birefringence: BLYP, of the electrons alone, at long wavelengths; in size", "refractive index: BLYP, of the electrons alone, at long wavelengths"], "in_general": "Perturbation theory gives the electronic permittivity and, except in most magnets, the Born charges. Where it can't take the ground state's functional, another stands in. Harmonic vibrations give the ions' part. Against measurements, r²SCAN's electronic permittivity was typically 5% off (HSE06's 2%), at worst 31% high or 66% low, and the top frequency 3%. Across 120 crystals, r²SCAN's static permittivity was typically 4% off below 20, and 21% above. Our DFT code gives the electrons' response and force constants. A repeat uses VASP. Our own scripts take slopes where runs give only forces or Berry phases, impose symmetry and sum rules, find the modes, and apply Gonze and Lee's formulas."}, "notes": ["Our DFT code calculated the response to a field and the vibrations at Γ by perturbation theory in BLYP, for the relaxed crystal."], "values": {"electronic_permittivity": 2.55, "static_permittivity": 4.8, "refractive_index": 1.598, "birefringence": 0.081, "lowest_optical_vibration_at_Γ_in_cm⁻¹": 96, "highest_vibration_at_Γ_without_the_longitudinal_shift_in_cm⁻¹": 3528, "highest_vibration_at_Γ_with_the_longitudinal_shift_in_cm⁻¹": 3529}, "structure": {"cell": {"a": 4.481, "b": 10.037, "c": 12.409}, "sites": [["Be", "8c", 0.2241, 0.2416, 0.0678], ["Be", "8c", 0.2381, 0.0088, 0.1885], ["H", "8c", 0.0455, 0.1763, 0.7196], ["B", "8c", 0.2266, 0.112, 0.3907], ["O", "8c", 0.0818, 0.6088, 0.1063], ["O", "8c", 0.1174, 0.6906, 0.4628], ["O", "8c", 0.1202, 0.5424, 0.3118], ["O", "8c", 0.2068, 0.1516, 0.6703]], "relaxed_in": "BLYP", "starting_structure": "a calculated one from the Materials Project"}, "notes_on_the_results": {"notes": ["Electronic permittivity ε∞, with the ions held: 2.69 along a, 2.43 along b and 2.55 along c, with a mean of 2.55. Well below the gap and above the vibrations, the mean gives a refractive index of 1.598, and the birefringence is 0.081.", "Born charges in e, as means over directions, with their range over an element's sites: Be +1.85 to +1.87, H +0.48, B +2.04, O −1.63 to −1.40.", "Static permittivity, with the ions free and the cell held: 5.13 along a, 4.49 along b and 4.82 along c, with a mean of 4.81. Of the 2.26 that the ions add to the mean, 0.50 comes from the vibration at 717 cm⁻¹ (kinetic energy 73% Be and 20% O) and 0.27 from that at 690 cm⁻¹ (61% Be and 33% O). The lowest vibration that adds 0.1 or more is at 668 cm⁻¹ (48% Be, 31% O and 18% B), and adds 0.17. The polar vibrations' mean frequency, weighted by what each adds and taken over inverse squares, is 710 cm⁻¹. That leaves out those under 348 cm⁻¹, which together add only 0.09.", "Optical vibrations at Γ, without the longitudinal shift, run from 96 to 3528 cm⁻¹, and number 189. The lowest one's kinetic energy is 71% O, 16% Be and 13% B, and the highest one's 94% H. With the field that a long polar wave brings, the highest frequency in any direction is 3529 cm⁻¹."]}, "run_times": {"this_calculation": ["Our DFT code, BLYP DFPT Γ-point phonons, permittivity and Born charges with their ground state (64 atoms, 20 k-points, further k-points of its own for the field's response): 2.9 min on 16 vCPUs (Intel Xeon)."]}}